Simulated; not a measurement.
{"property": "core-level binding energies and their shifts (XPS)", "surface": "bare Ir(111)", "species": "SiH3Cl (chlorosilane), after a reaction on the surface. It is split into ClSi (bonded to the surface's Ir) and 3 × H (bonded to the surface's Ir). Within the adsorbate 3 Si–H bonds opened.", "structure_from": "r²SCAN+rVV10 in our DFT code relaxed it, after a search with a learned potential. That search was for the whole adsorbate and met this product on the way, so other products may lie lower, and the barrier to it wasn't calculated. In that functional it lies at -3.78 eV from the clean slab and the free adsorbate.", "series": ["Core levels of the products of the adsorption of the chlorosilanes on bare Ir(111), changing the number of Cl", "Core levels of the products of the adsorption of SiH3Cl on the close-packed faces of bare metals, changing the metal"], "slab": "The slab was cut from the bulk crystal, with 4 atomic layers. The lowest 2 are held at the bulk's places. Here its cell has 64 Ir, Si, 3 H and Cl in all, on 1.02 nm², which makes 0.98 of the added species per nm².", "definition": "A binding energy is the energy that takes one electron out of that atom's core shell, with the other electrons relaxed and the nuclei held, as in the main line of an X-ray photoelectron spectrum (XPS). It counts from the Fermi level. For a shift from a gas, the clean face's work function is added. A shift is this line less the other, so that a positive one is a higher binding energy. Its initial-state part is the change in the depth of the shell's Kohn–Sham level without a hole, and its final-state part is the rest, which is negative where the hole is better screened. Satellites, multiplets and vibrations are left out.", "method": "Plane-wave PAW DFT in VASP 6.6.1, in r²SCAN, RPBE and PBEsol, all on that one structure, with a cutoff of 450 eV, real-space projectors, Gaussian smearing of 0.15 eV, a shifted 3×3 mesh, and the Coulomb kernel cut off across the vacuum. The PAW files are Ir, Si_GW, H and Cl_GW. Each energy is the difference of two self-consistent total energies, with and without the hole (ΔSCF). The hole is spherical and has no spin, and the rest of the core is frozen. The runs have no spin. The electron goes to the Fermi level. Our own classical correction, for a charge and its mirror image with the calculated dipole, takes out the repulsion of the hole's periodic images. Charges are Bader's, from critic2, and count the hole's own. They're only a rough guide to a shift, since a hole makes its atom's basin swell, and the border between two atoms of one element moves easily. So a species' gain of Bader electrons overstates what the hole draws from the slab, most of all where its atom is bonded to the surface. A bond here is a distance within about 0.4 Å of the sum of two covalent radii. For H that is 0.3 Å, so a line's fragment may be named without an H that bridges to the surface.", "scale": "The calculation gives only differences, so each functional is made to match one measured line of each element, which no shift depends on: Si 2p3/2 at 107.1 eV in SiH4 gas (our estimate from the 107.3 eV that Ozaki et al., 2016 give for Si 2p, which we take for the doublet's centre); Cl 2p3/2 at 207.39 eV in HCl gas (as given by Beach, 1985); Ir 4f7/2 at 60.8 eV from the Fermi level in iridium (as given by the X-Ray Data Booklet).", "known_errors": "Our lab check was on faces of metals, clean and with atoms or small molecules. r²SCAN missed 19 measured shifts of the substrate's own top atoms by 0.07 eV on average, or 20% of their mean size (RPBE by 0.06 eV and PBEsol by 0.06 eV), and by 0.1 at most, and had the right sign in 15 of the 15 of 0.2 eV or more. It missed 34 binding energies by 0.20 eV on average, or 0.05% (RPBE by 0.26 eV and PBEsol by 0.27 eV), and by 0.7 at most. In a change of those from one species or surface to another it missed by 0.29 eV, or 23% of the changes' mean size. That met our own marks. It had no case like this one, with such a species on this sort of substrate, so these values' errors may be larger. On the molecules by which we chose the PAW files, r²SCAN's shifts differed on average from those of all-electron PySCF, whose whole core relaxes, by 0.18 eV for Si (7%; 6 molecules; 0.11 eV in the final-state part alone) and 0.09 eV for Cl (3%; 7 molecules; 0.03 eV in the final-state part alone). No all-electron calculation has tested the frozen core of Ir. In tests on Al, Cu or Ru, a line moved by 0.02 eV on average and 0.07 at most with the holes twice as far apart, at the same coverage (6 holes, in PBEsol); by 0.01 eV on average and 0.02 at most with a finer k-mesh (6 holes, in PBEsol); by 0.04 eV on average and 0.14 at most with a cutoff of 600 eV and exact projectors (6 holes, in r²SCAN). At the top of a tall species the holes' distance moved one by 0.11 eV. No thicker slab of a metal was tested. No shift of a surface species from a free molecule was checked against measurements, and such a one also has the error of the face's vacuum level. The lines are for this coverage, and include the field of the species in the other cells. In three PBEsol tests outside metals, a quarter of the coverage moved a line by 0.14 to 0.37 eV, or 14 to 27% of the species' change to the vacuum level. A line also depends on its structure: bonds 0.02 Å shorter moved one molecule's Hf 4f by 0.22 eV.", "substrate": {"about": "Its own lines are of a hole in a supercell of 64 atoms of the bulk crystal, at the slab's calculated lattice. The scales' crystals have lattices of their own, so even a pure metal's line can differ a little from the one that sets its scale.", "binding_energy_eV": {"Ir 4f7/2": {"r²SCAN": 60.81, "RPBE": 60.81, "PBEsol": 60.81}}, "clean_face's_work_function_eV": {"r²SCAN": 5.56, "RPBE": 5.35, "PBEsol": 5.64}, "work_function_with_the_species_in_r²SCAN_eV": 5.14}, "lines": [{"line": "Si 2p3/2", "atom": "Si1", "which_is": "Si in ClSi, bonded to Cl, and to 3 Ir of the surface", "atoms_like_it_with_itself": 1, "bond_lengths_ang": {"Cl": [2.02], "surface Ir": [2.27, 2.31, 2.31]}, "height_over_the_clean_face's_outermost_heavy_atom_ang": 1.7, "binding_energy_eV": {"r²SCAN": 100.37, "RPBE": 100.35, "PBEsol": 100.42}, "shifts": [{"from": "free SiH3Cl's Si bonded to 3 H and Cl", "eV": {"r²SCAN": -2.12, "RPBE": -2.27, "PBEsol": -1.93}, "initial-state_part_in_r²SCAN_eV": 1.53, "final-state_part_in_r²SCAN_eV": -3.65}], "in_r²SCAN": {"bader_charge_without_and_with_the_hole_e": [2.06, 0.84], "species'_gain_of_bader_electrons_with_the_hole": 1.98, "correction_for_the_hole's_images_already_included_eV": 0.0}}, {"line": "Cl 2p3/2", "atom": "Cl2", "which_is": "Cl in ClSi, bonded to Si", "atoms_like_it_with_itself": 1, "bond_lengths_ang": {"Si": [2.02]}, "height_over_the_clean_face's_outermost_heavy_atom_ang": 3.8, "binding_energy_eV": {"r²SCAN": 199.6, "RPBE": 199.6, "PBEsol": 199.57}, "shifts": [{"from": "free SiH3Cl's Cl bonded to Si", "eV": {"r²SCAN": -1.1, "RPBE": -1.26, "PBEsol": -1.07}, "initial-state_part_in_r²SCAN_eV": 1.4, "final-state_part_in_r²SCAN_eV": -2.5}], "in_r²SCAN": {"bader_charge_without_and_with_the_hole_e": [-0.73, -0.06], "species'_gain_of_bader_electrons_with_the_hole": 0.81, "correction_for_the_hole's_images_already_included_eV": -0.12}}, {"line": "Ir 4f7/2", "atom": "Ir3", "which_is": "surface Ir bonded to H and 9 Ir, and to Si of the species", "atoms_like_it_with_itself": 3, "bond_lengths_ang": {"H": [1.59], "Ir": "2.66 to 2.89", "species Si": [2.31]}, "height_over_the_clean_face's_outermost_heavy_atom_ang": 0.2, "binding_energy_eV": {"r²SCAN": 60.78, "RPBE": 60.75, "PBEsol": 60.72}, "shifts": [{"from": "the substrate's own line", "eV": {"r²SCAN": -0.03, "RPBE": -0.06, "PBEsol": -0.09}, "initial-state_part_in_r²SCAN_eV": -0.31, "final-state_part_in_r²SCAN_eV": 0.28}], "in_r²SCAN": {"bader_charge_without_and_with_the_hole_e": [-0.42, -0.54], "range_of_the_like_atoms'_initial-state_shifts_from_this_one_eV": [-0.17, 0.0], "correction_for_the_hole's_images_already_included_eV": 0.0}}, {"line": "Ir 4f7/2", "atom": "Ir4", "which_is": "surface Ir bonded to H and 9 Ir", "atoms_like_it_with_itself": 2, "bond_lengths_ang": {"H": [1.92], "Ir": "2.64 to 2.78"}, "height_over_the_clean_face's_outermost_heavy_atom_ang": 0.0, "binding_energy_eV": {"r²SCAN": 60.35, "RPBE": 60.36, "PBEsol": 60.37}, "shifts": [{"from": "the substrate's own line", "eV": {"r²SCAN": -0.46, "RPBE": -0.45, "PBEsol": -0.44}, "initial-state_part_in_r²SCAN_eV": -0.47, "final-state_part_in_r²SCAN_eV": 0.01}], "in_r²SCAN": {"bader_charge_without_and_with_the_hole_e": [-0.03, -0.18], "correction_for_the_hole's_images_already_included_eV": 0.0}}], "agreement_of_the_functionals": {"shifts_whose_sign_they_agree_on": 3, "shifts_whose_sign_they_disagree_on": 0, "other_shifts_within_0.1_eV_of_zero_in_one_or_more": 1, "their_mean_span": "0.15 eV, or 17% of the shifts' mean size"}, "clean_face's_top_atoms'_binding_energies_in_r²SCAN_eV": ["Ir bonded to 9 Ir, 0.0 Å deep: 60.34", "Ir bonded to 12 Ir, 2.2 Å deep: 60.96"], "structure": {"about": "In Å, with z along the outward normal. The atoms with lines are numbered, and the rest of the species and the slab's nearest atoms follow.", "cell_ang": [[10.844, 0.0, 0.0], [-5.422, 9.391, 0.0], [0.0, 0.0, 21.0]], "atoms": ["Si1 0.00 0.00 0.00", "Cl2 0.00 -0.02 2.02", "Ir3 1.45 -0.91 -1.56", "Ir4 1.39 3.87 -1.73", "H 1.94 -1.24 -0.08", "H 0.00 3.07 -0.67", "Ir 0.00 1.55 -1.66", "H -1.94 -1.22 -0.08", "Ir -1.44 -0.90 -1.56", "Ir 2.70 6.16 -1.76", "Ir 2.73 -3.23 -1.76", "Ir 4.10 -0.85 -1.76", "Ir 2.71 4.63 -3.93", "Ir 4.07 3.84 -1.76", "Ir 0.01 4.62 -3.93", "Ir 1.35 2.26 -3.92", "Ir 2.76 1.51 -1.76", "Ir 0.00 6.20 -1.76", "Ir 0.00 -3.24 -1.76", "Ir -1.39 3.87 -1.74", "Ir 1.35 -2.39 -3.91", "Ir 2.69 -0.07 -3.91", "Ir 0.00 -0.06 -3.89"]}, "run_times": ["the ground state of a slab in VASP, in PBEsol and then RPBE and then r²SCAN (69 atoms): 3,382 s on 16 vCPUs (AMD EPYC).", "a core hole of a slab in VASP, in PBEsol and then RPBE and then r²SCAN, 4 runs (69 atoms): 1,544 to 2,095 s each on 16 vCPUs (AMD EPYC, Intel Xeon)."]}